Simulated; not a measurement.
{"formula": "In2GeSe", "space_group": "I-42d", "property": "point defect", "of": {"defect": "B on Ge's site"}, "method": {"name": "r²SCAN+rVV10 supercell at one k-point, searched from several starting structures in PBEsol, corrected for its size, and set against HSE06's band edges", "program": "VASP 6.6.1, with our DFT code for the band edges and the permittivity, and pydefect 0.10.1 for the correction", "known_error": "Twenty-four acceptors' levels were 0.26 eV from measured ones on average, and mostly too deep; formation energies were 0.5 eV off for Schottky and Frenkel pairs, nearly all in halides, and a like calculation of neutral oxygen vacancies was 0.8 eV off."}, "notes": ["Charges from +1 to −1 were calculated, in a supercell of 48 atoms whose images lie 11.5 Å apart. There, at one mean-value k-point, away from Γ, VASP relaxed seven defect structures with PBEsol, and then, with r²SCAN+rVV10, the best at each charge that the defect held. A relaxation stops, often at its first step in the second functional, once it is predicted to gain under 4 meV more in the first or 8 meV in the second, and that gain is counted. One that runs out of steps may have up to 50 meV left. The size correction (after Kumagai and Oba) uses a static permittivity of 15.5 to 17.1 by axis, from our DFT code's perturbation theory with r²SCAN. That functional gives this crystal a direct gap of only 0.24 eV, so the permittivity is a rough one, from a coarse k-mesh that avoids the points of high symmetry.", "Only the nearest neighbours are listed, so longer bonds may be left out."], "caution": "The crystal's structure or ground state is in some doubt; see the notes after the results.", "structure": {"cell": {"a": 6.122, "c": 12.458}, "sites": [["In", "8d", 0.2283, 0.25, 0.125], ["Ge", "4a", 0, 0, 0], ["Se", "4b", 0, 0, 0.5]], "relaxed_in": "r²SCAN+rVV10", "starting_structure": "a calculated one from the Alexandria database"}, "values": {"host_band_gap_eV": 0.49, "stable_charges": [0, -1], "transition_levels": [{"charges": "0/-1", "above_valence_band_eV": 0.04, "below_conduction_band_eV": 0.45, "kind": "shallow acceptor"}], "formation_energy_with_fermi_level_at_valence_band_top_eV": {"0": 1.95, "-1": 1.99}, "formation_energy_with_fermi_level_in_mid_gap_eV": 1.74, "growth_for_these_energies": {"favours_the_defect": "most", "chemical_potentials_from_elements_at_0_K_eV": {"B": -0.02, "Ge": 0.0}, "in_equilibrium_with": ["the phases into which the crystal would decompose, in its place", "elemental Ge", "solid GeB₃ (structure by analogy)"]}}, "ground_state": {"method": "r²SCAN+rVV10", "program": "our DFT code", "energy_above_hull_meV_per_atom": 15, "magnetic_order": "none"}, "notes_on_the_results": {"notes": ["Aligned by the mean electrostatic potential, HSE06's valence-band top lies 0.12 eV below r²SCAN+rVV10's, and its conduction-band bottom 0.15 eV above r²SCAN+rVV10's, whose gap is 0.21 eV with the supercell's settings. Unless it is said below, a deep level stays put while those edges move, so its depth changes by that edge's shift.", "The level (0/−1) is shallow: no deeper state of its hole was found by a search that began in PBEsol, and a hydrogen-like model with a calculated band mass of 0.72 free-electron masses binds it by roughly 0.038 eV.", "At a charge of −1, it has 4 In at 2.26 Å, where Ge had 4 In at 2.59 Å.", "These energies put the crystal 15 meV per atom above its competing phases of other formulas, which is within the functional's error, so it is taken as level with them, which narrows the chemical potentials' range or fixes them.", "The remaining notes are on the crystal's structure and ground state.", "In r²SCAN+rVV10, a gap as narrow as this crystal's is often half the real one, or less."]}, "run_times": {"this_property": ["Our DFT code, r²SCAN single point, 2 runs (8 atoms): 6 s (36 k-points) and 12 s (200 k-points) on 4 vCPUs (AMD EPYC).", "Our DFT code, r²SCAN single point with band energies, 4 runs (8 atoms): from 7 s (75 k-points, bands at 4 k-points) to 19 s (5×5×5 k-mesh, bands at 70 k-points) on 4 vCPUs, summing to 47 s.", "Our DFT code, HSE06 single point with band energies, 2 runs (8 atoms, 75 k-points): 56 s (bands at 1 k-point) and 68 s (bands at 3 k-points) on 16 vCPUs (AMD EPYC).", "Our DFT code, r²SCAN DFPT permittivity and Born charges with their ground state (8 atoms, 32 k-points): 7.5 min on 4 vCPUs (Intel Xeon 6975P-C).", "Our DFT code, r²SCAN DFPT Γ-point phonons with their ground state (8 atoms, 32 k-points): 12 min on 4 vCPUs (Intel Xeon 6975P-C).", "pydefect, finite-size charge corrections, 6 runs: 2 to 3 s each on 4 vCPUs (AMD EPYC), summing to 16 s.", "Its runs, timed or not, include those on the perfect crystal, and any on an element, but not those behind its hull of competing phases."]}}